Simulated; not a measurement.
{"material": "amorphous Si₀.₆Ti₀.₄O₂ on GaN", "family": "amorphous insulators on GaN and silicon carbide", "design": {"channel": "GaN", "host": "Si", "guest": "Ti", "share": 0.4, "nitrogen": 0}, "what": "one cell of amorphous Si₀.₆Ti₀.₄O₂", "formula": "Ti15O74Si22", "method": "Quenched from the melt with the learned potential PET-MAD, which also gave the vibrations, and relaxed with its cell in r²SCAN (our DFT code). The gap with vibrations is from one snapshot, so its difference from the gap at rest is noisy. A gap is at Γ. It passes over one filled level for every 20 anions, and up to as many empty ones that are spread over fewer than ten atoms. The optical permittivity is from r²SCAN in VASP.", "check_against_measurements": {"summary": "Barriers for holes were compared with 18 photoemission values from three groups, mostly of simple oxides on GaN. A change of insulator within one group's values was 0.63 eV off, against 1.03 eV for predicting no change, but among the metal oxides alone it was hardly better than predicting no change. Barriers for electrons failed the same check (1.6 eV off, no better than no change), and oxynitrides, the interface's own dipole and the other properties are unchecked.", "properties": {"barrier for holes": {"bar": "missed, with an error in a change of 0.63 eV, where 0.5 was allowed and predicting no change gives 1.03", "least_change_taken_as_resolved": "0.65 eV"}}, "failed": {"barrier for electrons": "an error in a change of 1.63 eV, against a bar of 0.50 and 1.60 for predicting no change"}}, "known_limit": "Against 12 measured cases on GaN and SiC, ten of this method's conduction edges were within about 0.8 eV, as often high as low. MgO's was about 3 eV too low, and that of an oxide of Al and Ti 1.5 eV too high. So a change in the barrier for electrons between insulators was no better than predicting none.", "caveats": ["By our own rule, a cell is partly crystallised if its cations' strongest Bragg peak is over half a perfect crystal's. Glassy ones have 0.15 to 0.4 of it, and some lie between.", "The hybrid's gaps of these glasses can miss those of real films by about 2 eV either way. Silica's is 9.9 eV against a measured 8.9 (Afanas'ev and Stesmans, 2000), and MgO's barriers on GaN are 2.3 eV for holes and 0.1 for electrons, against a measured 1.2 and 2.8 (Supardan and colleagues, 2019)."], "quench_ps": 13.8, "partly_crystallised": false, "density_g_cm3": 2.392, "optical_permittivity_zz": 2.642, "gap_ev": {"r2scan": 3.897, "hse06": 5.168, "dielectric_dependent_pbe0": 7.26, "dielectric_dependent_pbe0_with_vibrations": 7.096}, "cations": {"Si": {"anions_around": 4.0, "median_bond_angstrom": 1.624}, "Ti": {"anions_around": 4.6, "median_bond_angstrom": 1.829}}, "largest_force_left_ev_angstrom": 0.023, "structure_from_learned_potential": {"lattice_angstrom": [[12.056, 0.0, 0.0], [0.0, 12.056, 0.0], [0.0, 0.0, 12.056]], "sites_fractional": [["Ti", 0.4594, 0.1798, 0.2387], ["O", 0.9085, 0.0752, 0.0093], ["O", 0.7224, 0.841, 0.4256], ["Ti", 0.9618, 0.4465, 0.8389], ["Si", 0.8932, 0.2116, 0.7442], ["Ti", 0.5718, 0.8194, 0.446], ["O", 0.1336, 0.4708, 0.1618], ["Si", 0.1307, 0.8242, 0.2731], ["Si", 0.5277, 0.6267, 0.2471], ["O", 0.3035, 0.2377, 0.4476], ["Si", 0.8683, 0.368, 0.3087], ["O", 0.0641, 0.9136, 0.3474], ["O", 0.3696, 0.7392, 0.6459], ["Si", 0.0224, 0.1924, 0.3575], ["Si", 0.196, 0.4783, 0.5232], ["Si", 0.4937, 0.7612, 0.6894], ["O", 0.8012, 0.9243, 0.9059], ["O", 0.0021, 0.1224, 0.2447], ["Si", 0.0966, 0.98, 0.4592], ["O", 0.5621, 0.644, 0.693], ["O", 0.6897, 0.1072, 0.9802], ["O", 0.9857, 0.463, 0.987], ["O", 0.4015, 0.625, 0.1956], ["Ti", 0.9407, 0.1733, 0.1191], ["O", 0.2168, 0.6953, 0.074], ["O", 0.9151, 0.3411, 0.1796], ["Si", 0.118, 0.1206, 0.7288], ["O", 0.9053, 0.6967, 0.4884], ["O", 0.3773, 0.4022, 0.8109], ["O", 0.2103, 0.1495, 0.6354], ["O", 0.4747, 0.9252, 0.4039], ["O", 0.9365, 0.4864, 0.3225], ["O", 0.7373, 0.3835, 0.3233], ["O", 0.4783, 0.8282, 0.8053], ["Ti", 0.7727, 0.6834, 0.1667], ["Ti", 0.2566, 0.4112, 0.1181], ["O", 0.8047, 0.2835, 0.6714], ["O", 0.842, 0.6866, 0.9018], ["O", 0.1163, 0.8642, 0.1456], ["O", 0.5611, 0.4999, 0.2742], ["Si", 0.2791, 0.2507, 0.581], ["O", 0.5836, 0.1022, 0.2226], ["O", 0.199, 0.3611, 0.5907], ["O", 0.2522, 0.4467, 0.4033], ["Ti", 0.2606, 0.4771, 0.8683], ["Ti", 0.8887, 0.8149, 0.9611], ["O", 0.524, 0.2931, 0.3221], ["O", 0.4342, 0.1775, 0.8669], ["O", 0.2357, 0.337, 0.9871], ["O", 0.2505, 0.8663, 0.9499], ["Si", 0.1742, 0.2131, 0.9675], ["O", 0.46, 0.1948, 0.0823], ["O", 0.5255, 0.7057, 0.3557], ["Si", 0.2488, 0.3199, 0.3561], ["O", 0.2835, 0.6176, 0.8098], ["O", 0.2684, 0.1251, 0.0066], ["Ti", 0.3346, 0.9552, 0.3619], ["O", 0.1228, 0.2795, 0.3373], ["O", 0.8239, 0.1175, 0.8091], ["O", 0.633, 0.3298, 0.1401], ["O", 0.2637, 0.836, 0.2982], ["O", 0.3993, 0.2583, 0.6391], ["O", 0.5545, 0.8329, 0.5944], ["Si", 0.1559, 0.8094, 0.0289], ["O", 0.2316, 0.9833, 0.4684], ["O", 0.0429, 0.8012, 0.959], ["O", 0.8037, 0.4449, 0.8182], ["O", 0.9153, 0.2699, 0.3868], ["O", 0.621, 0.6727, 0.1601], ["Si", 0.7277, 0.3823, 0.7269], ["Ti", 0.4008, 0.8591, 0.9316], ["Si", 0.8024, 0.0567, 0.9262], ["Ti", 0.9934, 0.6119, 0.3967], ["O", 0.4238, 0.7342, 0.0123], ["O", 0.1191, 0.989, 0.759], ["Si", 0.8834, 0.6777, 0.7719], ["Ti", 0.9759, 0.4754, 0.1297], ["O", 0.9567, 0.2971, 0.8255], ["Si", 0.3435, 0.6498, 0.0774], ["O", 0.8621, 0.5721, 0.1259], ["Si", 0.6139, 0.3768, 0.2651], ["O", 0.9399, 0.8005, 0.7537], ["O", 0.3102, 0.3208, 0.2339], ["O", 0.7759, 0.6719, 0.6951], ["Si", 0.4019, 0.1216, 0.9845], ["O", 0.8047, 0.6754, 0.3134], ["O", 0.0699, 0.2227, 0.0475], ["Si", 0.7818, 0.7208, 0.4384], ["O", 0.0398, 0.9144, 0.5606], ["O", 0.2621, 0.5671, 0.5955], ["O", 0.6111, 0.3282, 0.7698], ["O", 0.4422, 0.9926, 0.986], ["O", 0.3535, 0.0789, 0.2792], ["O", 0.0773, 0.5355, 0.4936], ["O", 0.8349, 0.8024, 0.1018], ["Ti", 0.6586, 0.1782, 0.1121], ["O", 0.1599, 0.748, 0.6822], ["O", 0.3251, 0.5226, 0.027], ["O", 0.9958, 0.152, 0.6802], ["Si", 0.6779, 0.6066, 0.6343], ["Ti", 0.4648, 0.2901, 0.7715], ["Si", 0.2656, 0.6662, 0.6858], ["O", 0.1312, 0.4449, 0.819], ["O", 0.0777, 0.7017, 0.3064], ["O", 0.1517, 0.1899, 0.8387], ["O", 0.7937, 0.1732, 0.1657], ["O", 0.9685, 0.5775, 0.7544], ["O", 0.6919, 0.474, 0.633], ["O", 0.6862, 0.6502, 0.5054], ["O", 0.0487, 0.1052, 0.4539], ["Ti", 0.0656, 0.8618, 0.6967]]}, "structure_after_r2scan": {"lattice_angstrom": [[11.751, 0.026, 0.177], [0.026, 12.038, 0.099], [0.177, 0.099, 12.371]], "sites_fractional": [["Ti", 0.4546, 0.1778, 0.2347], ["O", 0.9115, 0.0711, 0.0112], ["O", 0.7198, 0.8377, 0.4146], ["Ti", 0.9649, 0.4507, 0.844], ["Si", 0.9022, 0.2166, 0.7485], ["Ti", 0.5669, 0.8138, 0.4467], ["O", 0.1395, 0.4641, 0.1559], ["Si", 0.1276, 0.8212, 0.2752], ["Si", 0.5188, 0.6213, 0.2579], ["O", 0.3086, 0.2401, 0.446], ["Si", 0.867, 0.3644, 0.303], ["O", 0.0568, 0.9039, 0.3544], ["O", 0.3701, 0.7362, 0.6324], ["Si", 0.0244, 0.19, 0.3507], ["Si", 0.1916, 0.4772, 0.5195], ["Si", 0.4898, 0.7643, 0.6853], ["O", 0.7944, 0.9279, 0.9121], ["O", 0.0136, 0.124, 0.2381], ["Si", 0.0896, 0.9755, 0.4589], ["O", 0.5624, 0.6486, 0.697], ["O", 0.6904, 0.1169, 0.9791], ["O", 0.9833, 0.4644, 0.989], ["O", 0.3962, 0.6266, 0.1971], ["Ti", 0.9442, 0.1701, 0.117], ["O", 0.2132, 0.693, 0.0776], ["O", 0.9147, 0.3387, 0.1761], ["Si", 0.1297, 0.1228, 0.7283], ["O", 0.9112, 0.7018, 0.4871], ["O", 0.3827, 0.4062, 0.8086], ["O", 0.2234, 0.1472, 0.6326], ["O", 0.4759, 0.9227, 0.3993], ["O", 0.9393, 0.4797, 0.3151], ["O", 0.7325, 0.3821, 0.3187], ["O", 0.4636, 0.8287, 0.7976], ["Ti", 0.7744, 0.6829, 0.1783], ["Ti", 0.2668, 0.4056, 0.1125], ["O", 0.8145, 0.2893, 0.6761], ["O", 0.8298, 0.6906, 0.9038], ["O", 0.1095, 0.8628, 0.1514], ["O", 0.5443, 0.4914, 0.2818], ["Si", 0.2856, 0.2536, 0.5766], ["O", 0.5808, 0.0966, 0.2149], ["O", 0.1976, 0.3599, 0.5872], ["O", 0.2549, 0.4484, 0.4027], ["Ti", 0.267, 0.4842, 0.8686], ["Ti", 0.8782, 0.8145, 0.9673], ["O", 0.5204, 0.2804, 0.3264], ["O", 0.4344, 0.1793, 0.8659], ["O", 0.2455, 0.3352, 0.9849], ["O", 0.2459, 0.8683, 0.9581], ["Si", 0.1778, 0.2152, 0.9608], ["O", 0.4564, 0.1918, 0.0789], ["O", 0.5153, 0.6962, 0.3657], ["Si", 0.2534, 0.3226, 0.3558], ["O", 0.2847, 0.6203, 0.7996], ["O", 0.2654, 0.1212, 0.004], ["Ti", 0.3329, 0.9523, 0.3588], ["O", 0.1254, 0.2807, 0.3378], ["O", 0.834, 0.1194, 0.8133], ["O", 0.6217, 0.3285, 0.1449], ["O", 0.2636, 0.8351, 0.295], ["O", 0.4062, 0.2678, 0.6345], ["O", 0.5562, 0.8363, 0.592], ["Si", 0.1497, 0.8079, 0.037], ["O", 0.228, 0.9754, 0.4665], ["O", 0.0352, 0.7952, 0.9711], ["O", 0.8037, 0.4482, 0.8209], ["O", 0.9103, 0.263, 0.3777], ["O", 0.6208, 0.6668, 0.1767], ["Si", 0.733, 0.3868, 0.7295], ["Ti", 0.3985, 0.8593, 0.9301], ["Si", 0.8054, 0.0602, 0.9289], ["Ti", 0.9879, 0.6076, 0.3915], ["O", 0.426, 0.7356, 0.0122], ["O", 0.1259, 0.9907, 0.7585], ["Si", 0.882, 0.6842, 0.7791], ["Ti", 0.9787, 0.4732, 0.1285], ["O", 0.9617, 0.3006, 0.8295], ["Si", 0.3444, 0.6503, 0.0793], ["O", 0.8639, 0.5748, 0.1295], ["Si", 0.6053, 0.3713, 0.2688], ["O", 0.9391, 0.8081, 0.7643], ["O", 0.3168, 0.3221, 0.2342], ["O", 0.7812, 0.6773, 0.6955], ["Si", 0.4032, 0.1202, 0.9819], ["O", 0.8158, 0.6664, 0.3215], ["O", 0.0663, 0.2292, 0.0357], ["Si", 0.7857, 0.722, 0.4389], ["O", 0.0292, 0.9206, 0.565], ["O", 0.2512, 0.5684, 0.591], ["O", 0.6143, 0.3285, 0.7701], ["O", 0.446, 0.9911, 0.9809], ["O", 0.3458, 0.0777, 0.2767], ["O", 0.068, 0.5276, 0.4884], ["O", 0.8247, 0.8044, 0.1071], ["Ti", 0.6575, 0.1797, 0.111], ["O", 0.1563, 0.752, 0.6785], ["O", 0.3319, 0.5248, 0.0256], ["O", 0.0071, 0.1599, 0.6818], ["Si", 0.6818, 0.6119, 0.6385], ["Ti", 0.4659, 0.2899, 0.7673], ["Si", 0.2621, 0.6661, 0.6778], ["O", 0.136, 0.4465, 0.8248], ["O", 0.0789, 0.695, 0.3033], ["O", 0.1637, 0.1926, 0.834], ["O", 0.794, 0.1719, 0.1653], ["O", 0.9733, 0.5859, 0.7663], ["O", 0.6991, 0.4794, 0.6377], ["O", 0.6885, 0.6542, 0.5112], ["O", 0.045, 0.1018, 0.4462], ["Ti", 0.0639, 0.8687, 0.6967]]}, "run_times": ["r²SCAN and HSE06 on the channel's crystal in our DFT code (4 atoms): 11 s on 16 vCPUs (Intel Xeon).", "melt, quench and vibrations of the glass with PET-MAD, 6 runs (111 atoms): 844 to 1,694 s each on 4 vCPUs (AMD EPYC, Intel Xeon).", "r²SCAN relaxation of the glass in our DFT code, 6 runs (111 atoms): 128 to 650 s each on 16 vCPUs (AMD EPYC).", "levels of the glass in our DFT code, once with HSE06 and twice with dielectric-dependent PBE0, 6 runs (111 atoms): 292 to 588 s each on 16 vCPUs (AMD EPYC, Intel Xeon).", "melt and quench of the insulator on the channel with PET-MAD, 10 runs (297 atoms): 1,269 to 1,766 s each on 16 vCPUs (AMD EPYC).", "r²SCAN relaxation of the stack in our DFT code, 10 runs (387 atoms): 393 to 1,180 s each on 16 vCPUs (AMD EPYC, Intel Xeon)."]}